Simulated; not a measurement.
{"formula": "Ba2EuSbO6", "space_group": "Fm-3m", "property": "the electronic and static permittivities, Born charges and optical vibrations at Γ", "method": {"name": "a repeat of the dielectric response, starting from the crystal as relaxed in r²SCAN", "program": "VASP 6.6.1", "the_first_calculation_was_run_in": "r²SCAN, with HSE06's ε∞", "as_run": ["Permittivity: no result. The ions' part of the permittivity wasn't repeated. In r²SCAN the least direct gap is only 0.52 eV, and under 1 eV VASP's response needs more k-points than we give it time for. The repeat of the vibrations gave nothing. VASP's electrons settled in a metallic state, which needn't be their lowest."], "the_first_calculation_in_general": "Perturbation theory gives the electronic permittivity and, except in most magnets, the Born charges. Where it can't take the ground state's functional, another stands in. Harmonic vibrations give the ions' part. Against measurements, r²SCAN's electronic permittivity was typically 5% off (HSE06's 2%), at worst 31% high or 66% low, and the top frequency 3%. Across 120 crystals, r²SCAN's static permittivity was typically 4% off below 20, and 21% above. Our DFT code gives the electrons' response and force constants. A repeat uses VASP. Our own scripts take slopes where runs give only forces or Berry phases, impose symmetry and sum rules, find the modes, and apply Gonze and Lee's formulas."}, "structure": {"cell": {"a": 8.514}, "sites": [["Ba", "8c", 0.25, 0.25, 0.25], ["Eu", "4a", 0, 0, 0], ["Sb", "4b", 0.5, 0.5, 0.5], ["O", "24e", 0.2663, 0, 0]], "relaxed_in": "r²SCAN", "starting_structure": "a measured one from the Crystallography Open Database"}, "values": {}, "run_times": {"this_calculation": ["VASP, r²SCAN forces in one displaced cell for Γ phonons, 2 runs (10 atoms, 6×6×6 k-mesh, spin-polarised): 13 to 22 min each on 16 vCPUs.", "VASP, r²SCAN forces in one displaced cell for Γ phonons, unfinished (10 atoms, 6×6×6 k-mesh, spin-polarised): 20 min on 16 vCPUs (AMD EPYC).", "Together these used 15 vCPU-hours."]}}